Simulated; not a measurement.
{"formula": "LiH", "space_group": "Fm-3m", "property": "the optical frequencies, with the atoms that move in each", "method": {"name": "lattice dynamics at Γ, starting from the crystal as relaxed in PBE", "program": "our DFT code", "run_in": "PBE", "as_run": ["Our DFT code calculated the vibrations at Γ by perturbation theory in PBE, for the relaxed crystal."], "in_general": "The harmonic frequencies at the zone centre of the primitive cell are calculated in the ground state's own method and magnetic order, for a metal or an insulator. They leave out the longitudinal shift, anharmonicity and the rest of the zone, so they can't show that a crystal is stable. Against 15 or more crystals' measurements, r²SCAN's and HSE06's highest frequency was typically 2 or 3% off, more if soft. Our DFT code gives the force constants, or VASP the forces on displaced atoms, from which our own scripts take them. The scripts impose the crystal's symmetry and the acoustic sum rule, and find the modes."}, "notes": ["Our DFT code calculated the vibrations at Γ by perturbation theory in PBE, for the relaxed crystal."], "structure": {"cell": {"a": 4.007}, "sites": [["Li", "4a", 0, 0, 0], ["H", "4b", 0.5, 0.5, 0.5]], "relaxed_in": "PBE", "starting_structure": "a measured one, of the deuterated compound, from the Crystallography Open Database"}, "values": {"lowest_optical_vibration_at_Γ_in_cm⁻¹": 584, "highest_vibration_at_Γ_without_the_longitudinal_shift_in_cm⁻¹": 584}, "notes_on_the_results": {"notes": ["Optical vibrations at Γ in cm⁻¹: 584 (×3). Its kinetic energy is 87% H and 13% Li. In a polar crystal these are the transverse frequencies.", "Each element's frequency in cm⁻¹, if one of its atoms moved in every primitive cell, all in step, with the other atoms held, as a root mean square over sites and directions: Li 208 and H 546. That leaves out the forces between an atom and its own copies, the nearest 2.8 Å away, so an atom that moved alone could be far faster. The root mean square of all the frequencies at Γ, with the three acoustic ones as zero, is 413 cm⁻¹."]}, "run_times": {"this_calculation": ["Our DFT code, PBE DFPT Γ-point phonons with their ground state (2 atoms, 10×10×10 k-mesh): 1 s on 4 vCPUs (Intel Xeon)."]}}